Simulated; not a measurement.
{"formula": "MoS2", "space_group": "P-6m2", "property": "phonon spectrum", "method": {"name": "harmonic phonons by finite displacements in r²SCAN+rVV10", "program": "Our DFT code for the forces and phonopy 4.13 for the interpolation, with our own scripts for the force constants and sums", "known_error": "In our tests of r²SCAN, 11 of 136 crystals with a measured structure had an imaginary mode, and in 7 crystals whose lowest mode was at 20i to 73i cm⁻¹, VASP's lay within 9 cm⁻¹ of it."}, "notes": ["The force constants are from frozen waves at 14 distinct wavevectors, on a superlattice that is at least 13 Å across.", "The LO–TO splitting is from Born charges and ε∞ found by perturbation theory in our DFT code with r²SCAN.", "The optical frequencies at Γ are without the shift of the longitudinal modes.", "The zone's boundary is listed only where a wave doubles the cell.", "The dispersion's lines are in the reciprocal axes of the conventional cell, and run from Γ up to the wave that doubles the primitive cell. A point with * is interpolated, which is least sure for the lowest branches, and can make a real mode imaginary. At ζ = 0 the longitudinal modes have their shift for that direction.", "A negative frequency is an imaginary one.", "The remaining notes are on the crystal's structure and ground state.", "The gap in r²SCAN+rVV10 is typically 20 to 30% too narrow, by our tests."], "caution": "Some of these results are doubtful; see the notes after them.", "values": {"has_imaginary_modes": true, "most_imaginary_frequency_cm-1": -20, "most_imaginary_at": "A", "highest_frequency_cm-1": 474, "optical_frequencies_at_gamma_cm-1": [284, 284, 385, 385, 414, 471], "highest_longitudinal_frequency_at_gamma_cm-1": 472, "frequencies_at_zone_boundary_cm-1": {"A": [-20, -20, 44, 285, 285, 384, 384, 410, 474], "L": [157, 178, 235, 309, 338, 359, 365, 388, 406], "M": [159, 174, 239, 307, 330, 361, 366, 388, 412]}, "dispersion_cm-1": {"(ζ, 0, 0)": {"ζ = 0": [0, 0, 0, 284, 284, 385, 387, 414, 471], "ζ = 1/24*": [-6, 21, 35, 284, 286, 385, 386, 414, 470], "ζ = 1/8*": [22, 62, 101, 288, 299, 378, 383, 415, 458], "ζ = 1/4*": [85, 114, 182, 297, 326, 362, 377, 416, 424], "ζ = 3/8*": [146, 148, 227, 304, 337, 358, 369, 393, 414], "ζ = 1/2": [159, 174, 239, 307, 330, 361, 366, 388, 412]}, "(ζ, ζ, 0)": {"ζ = 0": [0, 0, 0, 284, 284, 385, 387, 414, 471], "ζ = 1/24*": [-6, 37, 60, 285, 289, 383, 385, 415, 467], "ζ = 1/6": [103, 142, 191, 303, 331, 356, 379, 412, 414], "ζ = 1/4*": [163, 189, 220, 320, 334, 349, 377, 380, 404], "ζ = 1/3": [183, 189, 240, 315, 340, 343, 371, 382, 398], "ζ = 1/2": [159, 174, 239, 307, 330, 361, 366, 388, 412]}, "(0, 0, ζ)": {"ζ = 0": [0, 0, 0, 284, 284, 385, 385, 414, 472], "ζ = 1/8*": [-8, -8, 17, 284, 284, 385, 385, 414, 472], "ζ = 1/4*": [-14, -14, 31, 284, 284, 385, 385, 412, 473], "ζ = 3/8*": [-19, -19, 41, 285, 285, 384, 384, 411, 474], "ζ = 1/2": [-20, -20, 44, 285, 285, 384, 384, 410, 474]}}, "density_of_states": {"bin_width_cm-1": 25, "percent_of_modes": [0, 1, 2, 2, 3, 4, 8, 6, 4, 4, 0, 4, 9, 11, 13, 15, 12, 1, 1], "percent_imaginary": 0.1}, "mean_frequency_cm-1": null, "zero_point_energy_meV_per_atom": null, "vibrational_entropy_J_per_K_mol_atoms": null, "isochoric_heat_capacity_J_per_K_mol_atoms": null}, "measured": ["Measured on MoS2 (P63/mmc): highest zone-centre phonon 470 cm⁻¹ (300 K, infrared reflectivity)."], "structure": {"cell": {"a": 3.171, "c": 6.81}, "sites": [["Mo", "1a", 0, 0, 0], ["S", "2h", "1/3", "2/3", 0.2285]], "relaxed_in": "r²SCAN+rVV10", "starting_structure": "a calculated one from the Alexandria database"}, "ground_state": {"method": "r²SCAN+rVV10", "program": "our DFT code", "energy_above_hull_meV_per_atom": 25, "magnetic_order": "none"}, "notes_on_the_results": {"notes": ["There are imaginary modes at 1 of the 14 wavevectors that were calculated. The lowest calculated mode is 20i cm⁻¹ at A. It has 60% of its kinetic energy on Mo and 40% on S, and moves the atoms mostly perpendicular to c. So the crystal would probably distort at 0 K, unless zero-point motion prevents it. Heat can make such a structure stable, which harmonic phonons can't show.", "The sums over the modes don't count as values, since they need every mode to be real. With every imaginary mode taken as a real one of the same size, the sums over the zone give a mean frequency of 295 cm⁻¹, a zero-point energy of 54.9 meV per atom, and at 298 K an entropy of 21.0 and a heat capacity of 20.8 J/(K·mol of atoms). The lowest gap in the spectrum runs from 240 to 284 cm⁻¹.", "The remaining notes are on the crystal's structure and ground state.", "The crystal lies 25 meV per atom above another structure of this formula, a measured one (COD 1531960) in space group P6_3/mmc."]}, "run_times": {"this_property": ["Our DFT code, r²SCAN+rVV10 single point, 5 runs (3 atoms, 648 k-points): 7 to 14 s each on 4 vCPUs (AMD EPYC), summing to 60 s.", "Our DFT code, r²SCAN+rVV10 single point, 42 runs: from 7 s (6 atoms, 324 k-points) to 20 s (18 atoms, 108 k-points) on 16 vCPUs (AMD EPYC), summing to 9.7 min.", "Our DFT code, r²SCAN DFPT permittivity and Born charges with their ground state (3 atoms, 324 k-points, further k-points of its own for the field's response): 11 s on 4 vCPUs (AMD EPYC).", "phonopy, phonon spectrum and thermal properties from given force constants (3 atoms): 2 s on 4 vCPUs (AMD EPYC).", "phonopy, phonon density of states from given force constants (3 atoms): 2 s on 4 vCPUs (AMD EPYC).", "phonopy, phonon dispersion from given force constants (3 atoms): 1 s on 4 vCPUs (AMD EPYC).", "Together these used 2.7 vCPU-hours."]}}